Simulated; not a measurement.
{"formula": "Pd7Se2", "space_group": "P2_1/c", "property": "dilute substitutional solute", "of": {"solute": "Al"}, "method": {"name": "r²SCAN supercell, relaxed in a fixed cell and corrected for its strain", "program": "dft", "known_error": "In pure non-magnetic metals, plain r²SCAN missed 22 measured heats of solution by 0.13 eV on average and up to 0.5, 32 changes of volume by 0.6 Å³ and up to 3.8, with transition metals' the worst, and 18 bindings with a vacancy by 0.07 eV and up to 0.2, and all three heats at saturation were 0.3 to 0.7 eV too high; no compound was checked."}, "notes": ["One atom of Al took the place of one of Se or Pd in a supercell of 72 atoms that repeats every 10.7 Å, and the atoms were relaxed in the fixed cell. Each of five unlike sites was calculated.", "An element's sites are numbered in the order in which the structure lists them."], "structure": {"cell": {"a": 5.596, "b": 5.372, "c": 9.485, "beta": 93.62}, "sites": [["Pd", "2a", 0, 0, 0], ["Pd", "4e", 0.0708, 0.1547, 0.2926], ["Pd", "4e", 0.2955, 0.0816, 0.5738], ["Pd", "4e", 0.4696, 0.5985, 0.6498], ["Se", "4e", 0.2733, 0.7281, 0.8787]], "relaxed_in": "r²SCAN", "starting_structure": "a measured one from the Crystallography Open Database"}, "values": {"replaces": "Se", "heat_of_solution_from_its_element_eV": -2.3, "chemical_potential_of_the_replaced_atom_for_that_heat_from_its_element_eV": -0.8, "heat_of_solution_at_saturation_eV": 0.39, "change_of_volume_Å3_per_solute_atom": -3.7}, "ground_state": {"method": "r²SCAN", "program": "dft", "energy_above_hull_meV_per_atom": 17, "magnetic_order": "none"}, "notes_on_the_results": {"notes": ["Its heat of solution on Se is −2.30 eV, counted from fcc Al (space group Fm-3m), so dissolving it gives off heat. That is for the growth of the host that favours the solute most, with a chemical potential, counted from the element at 0 K, of −0.80 eV for Se, in equilibrium with solid Pd₇Se₄ from the Materials Project and solid Pd₄Se from the Materials Project. The heat would be −1.30 eV on Pd2, −1.18 eV on Pd1, −1.11 eV on Pd3 and −0.67 eV on Pd4, in the growth that favours each. At saturation the heat on Se is 0.39 eV, with chemical potentials, counted from the elements at 0 K, of −2.69 eV for Al and −0.80 eV for Se, in equilibrium with solid Pd₇Se₄ from the Materials Project, solid Pd₄Se from the Materials Project and solid Pd₅Al from the Materials Project. The higher the heat at saturation, the less dissolves.", "With the Al on Se, relaxing moves the nearest atoms: 8 Pd by between 0.19 Å inwards and 0.07 Å outwards. The Al ends 0.07 Å off the site, and as nearest neighbours has 8 Pd at 2.47 to 2.66 Å. By the cell's stress and the host's bulk modulus, each atom of Al would shrink the crystal by 3.7 Å³, or 24% of a mean atom's volume. This state has no moments, and no run started with one on the solute.", "On Pd2 the Al would change the volume by +3.2 Å³, and has 9 Pd at 2.52 to 2.93 Å and 2 Se at 2.90 Å. On Pd1 it would change the volume by +1.8 Å³, and has 8 Pd at 2.59 to 2.81 Å and 2 Se at 2.73 Å. On Pd3 it would change the volume by +3.2 Å³, and has 9 Pd at 2.54 to 3.07 Å and 2 Se at 2.85 to 2.88 Å. On Pd4 it would change the volume by +4.4 Å³, and has 9 Pd at 2.57 to 3.25 Å and 3 Se at 2.67 to 3.28 Å.", "No site between the atoms was calculated. Each cell was relaxed again after the Al had been pushed 0.3 Å off its place, so that no symmetry could hold it. That gained no more than 0.02 eV. A lower form may still have been missed. Zero-point motion and the entropy of vibrations are left out."]}, "run_times": {"this_property": ["Choice of a supercell: 2 s on 16 vCPUs (AMD EPYC).", "r²SCAN single point (18 atoms, 576 k-points): 45 s on 16 vCPUs (AMD EPYC).", "r²SCAN single point, 12 runs: from 39 s (18 atoms, 576 k-points) to 9.0 min (72 atoms, 144 k-points) on 16 vCPUs (AMD EPYC), summing to 55 min.", "r²SCAN relaxation in a fixed cell, 15 runs (72 atoms, 18 k-points): from 67 s (4 steps) to 3.7 min (8 steps) on 16 vCPUs (AMD EPYC), summing to 36 min.", "Together these used 25 vCPU-hours.", "Its runs, timed or not, include those on the perfect crystal, but not any shared ones behind its elements' energies and its competing phases."]}}